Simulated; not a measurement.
{"formula": "CuNbO3Cl", "space_group": "P-1", "property": "effective masses", "method": {"name": "r²SCAN without spin–orbit coupling or phonons, as the bare bands' conductivity masses, averaged over each edge's carriers at 300 K", "program": "The DFT code and BoltzTraP2 26.3.1"}, "notes": ["A carrier's mass is the harmonic mean over directions.", "The distance to the next band is the least at one k-point, among the states within 0.1 eV of the edge.", "The moments are held in their order, which a real crystal may have lost at 300 K. Another order, even of nearly the same energy, can halve or double a heavy mass.", "Coordinates of k are in the reciprocal axes of the conventional cell.", "The remaining notes are on the crystal's structure and ground state.", "r²SCAN can choose the wrong magnetic order, or give one to a crystal that really has none."], "caution": "Some of these results are doubtful; see the notes after them.", "structure": {"cell": {"a": 3.848, "b": 6.664, "c": 7.54, "alpha": 65.05, "beta": 80.29, "gamma": 89.37}, "sites": [["Cu", "2i", 0.16, 0.2195, 0.3454], ["Nb", "2i", 0.2002, 0.8093, 0.1793], ["O", "2i", 0.1327, 0.9099, 0.3781], ["O", "2i", 0.1654, 0.5169, 0.3169], ["O", "2i", 0.2757, 0.1305, 0.9068], ["Cl", "2i", 0.3043, 0.701, 0.8567]], "relaxed_in": "r²SCAN", "starting_structure": "a calculated one from the Open Quantum Materials Database"}, "values": {"electron_mass_mₑ": 7.5, "electron_masses_by_direction_mₑ": {"at 24° from the normal to the bc plane": 4.2, "at 14° from [111]": 9.1, "at 16° from the normal to the ac plane": 19}, "electron_density_of_states_mass_mₑ": 9.3, "effective_density_of_conduction_states_at_300_K_per_cm3": 7.1e+20, "conduction_bottom_at": "zone-boundary point k = (0, 0.5, 0)", "distance_to_the_next_conduction_band_of_its_spin_eV": 1.78, "hole_mass_mₑ": 4.6, "hole_masses_by_direction_mₑ": {"at 2° from a": 1.8, "at 10° from b": 15, "at 10° from the normal to the ab plane": 41}, "hole_density_of_states_mass_mₑ": 7.8, "effective_density_of_valence_states_at_300_K_per_cm3": 5.4e+20, "valence_top_at": "zone-boundary point k = (0, 0.5, 0.5)", "distance_to_the_next_valence_band_of_its_spin_eV": 0.4}, "ground_state": {"method": "r²SCAN", "program": "dft", "energy_above_hull_meV_per_atom": 58, "magnetic_order": "antiferromagnetic"}, "notes_on_the_results": {"notes": ["The gap of these bands, 1.06 eV, is well under HSE06's, 3.15, but HSE06 can overstate the gaps of such compounds, so either may be the nearer.", "The remaining notes are on the crystal's structure and ground state.", "Without a U, the gap in r²SCAN of a compound with moments on an open d shell can be several times too narrow."], "on_the_method": {"known_error": "We have no test on magnets or on bands as narrow as its electrons' and holes', whose masses depend strongly on the functional, and whose real carriers often hop as small polarons."}}, "run_times": {"this_property": ["r²SCAN single point with band energies, 5 runs (12 atoms, 240 k-points, spin-polarised): from 39 s (bands at 1 k-point) to 4.0 min (bands at 320 k-points) on 16 vCPUs (Intel Xeon), summing to 7.5 min.", "BoltzTraP2, band interpolation and Boltzmann transport (12 atoms, 6 bands, 447 irreducible k-points): 6 s on 4 vCPUs (AMD EPYC).", "Together these used 2.0 vCPU-hours."]}}